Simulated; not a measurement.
{"formula": "MnSbO4", "space_group": "Cmmm", "property": "phonon spectrum", "method": {"name": "harmonic phonons by finite displacements in r²SCAN+U", "program": "The DFT code for the forces and phonopy 4.13 for the interpolation, with our own scripts for the force constants and sums", "known_error": "In our tests of r²SCAN on magnetic insulators, mostly with a U, the highest optical frequency at Γ, without any longitudinal shift, was typically 1% from the measured one and at worst 35% (17 crystals), and the entropy, which lacks the spins' part, up to 22% too low (4)."}, "notes": ["The force constants are from frozen waves at 10 distinct wavevectors, on a superlattice that is at least 9 Å across.", "Its magnetic state has less symmetry than its space group, as has any distortion that comes with it, which can split modes, and where it makes two kinds of one named point, the softer is listed.", "The LO–TO splitting is from Born charges and ε∞ found by perturbation theory with PBEsol+U, on the crystal as relaxed in PBEsol+U, with a U of 3.9 eV on Mn, so the longitudinal modes and the highest frequency are less sure than the rest.", "The optical frequencies at Γ are without the shift of the longitudinal modes.", "On a superlattice under 10 Å across the displacements may be off by 5% or more, since it has few of the long waves on which they rest.", "The sums over the modes are given whether or not the crystal survives to each temperature, and leave out anharmonicity, thermal expansion and the spins' part.", "An instability between the calculated wavevectors could be missed, as could a weak one to a uniform strain.", "The Debye temperature is that of a Debye spectrum with the same mean frequency, and can lie far from the usual one, which rests on the sound waves.", "The dispersion's lines are in the reciprocal axes of the conventional cell, and run from Γ up to the wave that doubles the primitive cell. A point with * is interpolated, which is least sure for the lowest branches, and can make a real mode imaginary. At ζ = 0 the longitudinal modes have their shift for that direction. On a superlattice under 10 Å across, a low mode with * can be off by half or more, as one was in our test of HfVGe. The moments make some equivalent directions unlike. Each line is only one of those, and its indices don't say which.", "Wavevectors q are in the reciprocal axes of the conventional cell.", "The values leave out spin–orbit coupling.", "The remaining notes are on the crystal's structure and ground state.", "In our tests on oxides, the gap in r²SCAN with a U missed measured ones by 0.5 eV on average, and was about as often too wide as too narrow.", "r²SCAN+U can choose the wrong magnetic order, or give one to a crystal that really has none."], "values": {"has_imaginary_modes": false, "highest_frequency_cm-1": 781, "optical_frequencies_at_gamma_cm-1": [115, 172, 213, 288, 299, 353, 372, 429, 503, 508, 594, 594, 643, 671, 751], "highest_longitudinal_frequency_at_gamma_cm-1": 775, "frequencies_at_zone_boundary_cm-1": {"q = (1, 0, 0)": [75, 98, 115, 157, 175, 202, 303, 304, 321, 385, 431, 506, 528, 576, 619, 674, 681, 770], "q = (1/2, 1/2, 0)": [97, 119, 140, 147, 184, 239, 263, 289, 364, 380, 416, 502, 551, 569, 616, 646, 741, 768], "q = (1, 0, 1/2)": [107, 182, 210, 211, 257, 263, 267, 310, 358, 399, 534, 541, 546, 557, 572, 614, 677, 724], "q = (1/2, 1/2, 1/2)": [133, 162, 174, 247, 261, 263, 283, 288, 365, 420, 503, 512, 533, 606, 609, 663, 676, 679], "q = (0, 0, 1/2)": [144, 167, 198, 238, 258, 277, 292, 298, 358, 390, 528, 530, 572, 592, 597, 606, 665, 719]}, "dispersion_cm-1": {"(ζ, 0, 0)": {"ζ = 0": [0, 0, 0, 115, 172, 213, 288, 330, 372, 410, 429, 503, 508, 594, 594, 643, 751, 775], "ζ = 1/4*": [40, 48, 115, 133, 165, 225, 283, 317, 367, 402, 420, 504, 523, 588, 601, 645, 747, 779], "ζ = 1/2*": [73, 87, 152, 160, 189, 246, 268, 285, 355, 387, 414, 505, 545, 573, 613, 650, 734, 781], "ζ = 3/4*": [99, 100, 138, 152, 174, 226, 281, 299, 339, 380, 422, 506, 540, 572, 619, 658, 708, 775], "ζ = 1": [75, 98, 115, 157, 175, 202, 303, 304, 321, 385, 431, 506, 528, 576, 619, 674, 681, 770]}, "(0, ζ, 0)": {"ζ = 0": [0, 0, 0, 115, 172, 235, 299, 352, 353, 372, 429, 503, 508, 594, 643, 671, 676, 751], "ζ = 1/4*": [11, 35, 57, 129, 171, 222, 300, 345, 349, 377, 429, 498, 518, 591, 636, 671, 680, 755], "ζ = 1/2*": [37, 67, 112, 159, 167, 186, 300, 330, 338, 383, 430, 500, 526, 583, 625, 672, 684, 763], "ζ = 3/4*": [64, 90, 135, 160, 162, 189, 300, 315, 326, 385, 430, 504, 528, 578, 620, 673, 683, 768], "ζ = 1": [75, 98, 115, 157, 175, 202, 303, 304, 321, 385, 431, 506, 528, 576, 619, 674, 681, 770]}, "(0, 0, ζ)": {"ζ = 0": [0, 0, 0, 115, 172, 213, 288, 299, 353, 372, 429, 503, 594, 594, 643, 671, 709, 751], "ζ = 1/8*": [48, 59, 127, 138, 208, 213, 283, 285, 343, 367, 449, 523, 585, 591, 643, 658, 706, 747], "ζ = 1/4*": [95, 120, 185, 193, 240, 262, 274, 293, 321, 351, 486, 555, 570, 585, 625, 637, 692, 738], "ζ = 3/8*": [130, 172, 175, 237, 248, 263, 301, 323, 324, 362, 517, 538, 584, 589, 595, 617, 673, 726], "ζ = 1/2": [144, 167, 198, 238, 258, 277, 292, 298, 358, 390, 528, 530, 572, 592, 597, 606, 665, 719]}}, "density_of_states": {"bin_width_cm-1": 40, "percent_of_modes": [0, 1, 4, 8, 7, 6, 10, 9, 7, 3, 2, 1, 4, 9, 7, 6, 7, 4, 4, 1]}, "mean_frequency_cm-1": 400, "mean_frequency_by_element_cm-1": {"Mn": 275, "Sb": 239, "O": 472}, "debye_temperature_of_the_mean_frequency_K": 767, "widest_gap_cm-1": 0, "zero_point_energy_meV_per_atom": 74.4, "vibrational_free_energy_meV_per_atom": {"50 K": 74, "100 K": 73, "200 K": 66, "298 K": 53, "600 K": -23, "1000 K": -179}, "vibrational_entropy_J_per_K_mol_atoms": {"50 K": 0.7, "100 K": 3.3, "200 K": 10.1, "298 K": 16.5, "600 K": 31.0, "1000 K": 43.0}, "isochoric_heat_capacity_J_per_K_mol_atoms": {"50 K": 1.8, "100 K": 6.3, "200 K": 13.7, "298 K": 18.1, "600 K": 22.8, "1000 K": 24.1}, "isochoric_specific_heat_at_298_K_J_per_g_K": 0.45, "mean_on_site_force_constant_N_per_m": {"Mn": 306, "Sb": 578, "O": 242}, "rms_displacement_along_one_axis_at_298_K_Å": {"Mn": 0.064, "Sb": 0.056, "O": 0.076}, "rms_displacement_along_one_axis_at_0_K_Å": {"Mn": 0.038, "Sb": 0.029, "O": 0.054}, "rms_displacement_by_axis_at_298_K_Å": {"Mn": {"a": 0.058, "b": 0.077, "c": 0.054}, "Sb": {"a": 0.055, "b": 0.064, "c": 0.046}, "O": {"a": 0.078, "b": 0.086, "c": 0.063}}}, "structure": {"cell": {"a": 6.445, "b": 7.066, "c": 3.001}, "sites": [["Mn", "2a", 0, 0, 0], ["Sb", "2c", 0.5, 0, 0.5], ["O", "4h", 0.1906, 0, 0.5], ["O", "4i", 0, 0.3164, 0]], "relaxed_in": "r²SCAN+U (U = 1.7 eV on Mn)", "starting_structure": "a calculated one from the Alexandria database"}, "ground_state": {"method": "r²SCAN+U", "program": "dft", "energy_above_hull_meV_per_atom": 0, "magnetic_order": "antiferromagnetic"}, "notes_on_the_results": {"notes": ["The zone's boundary is listed only where a wave doubles the cell. The softest mode there has 57% of its kinetic energy on Sb, 23% on Mn and 20% on O, and moves the atoms mostly along a.", "The spectrum has no gap wider than 6 cm⁻¹.", "The forces are those of its calculated antiferromagnetic order at 0 K."]}, "run_times": {"this_property": ["r²SCAN+U single point, 80 runs (spin-polarised): from 10 s (12 atoms, 192 k-points) to 58 s (24 atoms, 96 k-points) on 16 vCPUs, summing to 40 min.", "PBEsol+U single point, 5 runs (12 atoms, spin-polarised): from 9 s (36 k-points, light settings) to 22 s (288 k-points) on 4 vCPUs (AMD EPYC), summing to 60 s.", "PBEsol+U search for the lowest filling of the orbitals, 2 runs (12 atoms, 3×3×3 k-mesh, spin-polarised, light settings): 4 s each on 4 vCPUs (AMD EPYC).", "PBEsol+U relaxation (12 atoms, 64 k-points, spin-polarised, 6 steps): 19 s on 4 vCPUs (AMD EPYC).", "PBEsol+U single point with band energies, 2 runs (12 atoms, 288 k-points, spin-polarised): 8 s (bands at 35 k-points) and 10 s (bands at 134 k-points) on 16 vCPUs (AMD EPYC).", "PBEsol+U DFPT permittivity and Born charges with their ground state (12 atoms, 120 k-points, 480-point k-mesh for the field's response in a reduced basis, 800-point k-mesh for the sum of the electric susceptibility, spin-polarised): 4.4 min on 16 vCPUs (AMD EPYC).", "phonopy, phonon spectrum and thermal properties from given force constants (6 atoms): 2 s on 4 vCPUs (AMD EPYC).", "phonopy, phonon density of states from given force constants (6 atoms): 2 s on 4 vCPUs (AMD EPYC).", "phonopy, phonon dispersion from given force constants (6 atoms): 2 s on 4 vCPUs (AMD EPYC).", "Together these used 12 vCPU-hours."]}}